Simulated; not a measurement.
{"formula": "La8Sb4AsTe3", "space_group": "R-3m", "property": "optical response and colour of a metal", "method": {"name": "r²SCAN+rVV10", "program": "dft", "known_error": "In our tests on 21 metals, its reflectance near 633 nm missed the measured one by 4 percentage points in the median, but by 19 to 28 in copper, TiN and AuAl₂, and in an earlier test by 38 in VN."}, "notes": ["The spectrum is that of independent particles, without local fields or spin–orbit coupling. The free electrons' damping isn't calculated, but taken as 0.1 eV. The transitions between bands are smeared by 0.1 eV, and their lifetimes, which would smooth peaks and dips, are left out.", "A reflectance is a flat surface's at normal incidence, and the colour is that of its mirror reflection in daylight. They and ε are means over polarisations. The film is free-standing and has that mean ε, and the sunlight is AM1.5G. The sphere is far smaller than the wavelength, and a value for a range is a mean over photon energy.", "r²SCAN+rVV10 misplaces the f levels of La, so the transitions from or to them are unreliable.", "The lowest plasmon is taken as the first energy at which ε₁ rises through zero with an ε₂ under 2, or under 5 if that zero is sharp. The strongest peak of energy loss can lie far higher."], "structure": {"cell": {"a": 9.149, "c": 22.332}, "sites": [["La", "6c", 0, 0, 0.2527], ["La", "18h", 0.1611, 0.8389, 0.5831], ["Sb", "3a", 0, 0, 0], ["Sb", "9e", 0.5, 0, 0], ["As", "3b", 0, 0, 0.5], ["Te", "9d", 0.5, 0, 0.5]], "relaxed_in": "r²SCAN+rVV10", "starting_structure": "a calculated one from the Alexandria database"}, "values": {"unscreened_plasma_energy_of_free_electrons_eV": 3.52, "polarisation_of_plasmon_and_onset": "none, as they are those of the mean ε", "lowest_plasmon_eV": 1.09, "interband_onset_eV": null, "width_of_clear_window_above_plasmon_eV": 0.31, "reflectance_percent": {"450 nm": 33, "550 nm": 34, "633 nm": 31, "650 nm": 30}, "permittivity_at_633_nm": {"ε1": 9.4, "ε2": 5.8}, "interband_ε2": {"0.5 eV": 2.3, "0.75 eV": 0.79, "1 eV": 0.41, "1.25 eV": 0.32, "1.5 eV": 2.3, "2 eV": 6.0, "3 eV": 9.2, "5 eV": 9.2}, "colour_CIELAB": {"L*": 64, "a*": -2, "b*": 0, "C*": 2}, "sunlight_absorbed_by_an_opaque_piece_percent": 64, "daylight_through_a_10_nm_film_percent": 45, "width_of_hyperbolic_range_eV": 0.0, "absorption_of_a_small_sphere_in_water_um2_per_um3": {"400 to 700 nm": 10, "700 to 1350 nm": 10}, "mean_interband_ε2_from_800_to_2500_nm": 0.92}, "ground_state": {"method": "r²SCAN+rVV10", "program": "dft", "energy_above_hull_meV_per_atom": 18, "magnetic_order": "none"}, "notes_on_the_results": {"notes": ["With the transitions between bands, the lowest plasmon lies at 1.09 eV, where the mean ε₁ rises through zero and ε₂, with the free electrons' part, is 1.3. By axis, the lowest plasmons are: 1.08 eV across c and 1.10 eV along c.", "Up to 8 eV, the mean ε₂ of the transitions between bands has local peaks of 9.9 at 3.8 eV and 9.4 at 5.3 eV. It is already over 1 at 0.3 eV, the lowest energy that is looked at, so no onset is given. But it falls under 1 higher up. Counting only energies below 5 eV, it stays there longest from 0.69 eV, and that stretch ends at 1.39 eV. It stays under 1 from the plasmon up to 1.39 eV, which is a clear window of 0.31 eV.", "Between 0.5 and 5 eV, a small sphere of it in water absorbs with its most prominent peak at 0.97 eV, where its cross-section for each volume is 57 μm² per μm³ and ε is −3.5 + 1.7i for the polarisation that absorbs most. The sphere's plasmon needs ε₁ near −3.5 and a small ε₂."]}, "run_times": {"this_property": ["r²SCAN+rVV10 single point with independent-particle optics (16 atoms, 5×5×5 k-mesh, 346 bands, k·p interpolation between the k-points): 86 s on 16 vCPUs (AMD EPYC)."]}}